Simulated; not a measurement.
{"formula": "La3Al5S12", "space_group": "Ia-3d", "property": "electric field gradients and quadrupole couplings", "method": {"name": "r²SCAN", "program": "dft", "known_error": "In our tests on 74 crystals, 83 quadrupole couplings of various elements lay typically 10% from the measured ones, and within 25% four times in five, though small ones can be far off."}, "notes": ["The gradients are for atoms at rest. Vzz is the tensor's principal value of largest size. A coupling is the size of eQVzz/h, for the isotope's tabulated quadrupole moment Q (Stone, IAEA, INDC(NDS)-0833, 2021). A site's number counts its element's sites in the structure's order.", "The remaining notes are on the crystal's structure and ground state.", "The gap in r²SCAN is typically 20 to 30% too narrow, by our tests."], "structure": {"cell": {"a": 15.182}, "sites": [["La", "24c", 0.125, 0, 0.25], ["Al", "16a", 0, 0, 0], ["Al", "24d", 0.375, 0, 0.25], ["S", "96h", 0.0315, 0.0538, 0.6475]], "relaxed_in": "r²SCAN", "starting_structure": "a calculated one from the Open Quantum Materials Database"}, "values": {"sites": {"La": {"Vzz_1e21_V_per_m2": -5.29, "asymmetry": 0.04, "isotope": "139La", "quadrupole_coupling_size_MHz": 26.4, "highest_NQR_line_MHz": 5.65}, "Al1": {"Vzz_1e21_V_per_m2": 0.071, "asymmetry": 0.0, "Vzz_axis": "along ⟨111⟩", "isotope": "27Al", "quadrupole_coupling_size_MHz": 0.253, "highest_NQR_line_MHz": 0.076}, "Al2": {"Vzz_1e21_V_per_m2": -0.58, "asymmetry": 0.0, "Vzz_axis": "along ⟨100⟩", "isotope": "27Al", "quadrupole_coupling_size_MHz": 2.06, "highest_NQR_line_MHz": 0.619}, "S": {"Vzz_1e21_V_per_m2": 6.27, "asymmetry": 0.63, "isotope": "33S", "quadrupole_coupling_size_MHz": 10.5, "highest_NQR_line_MHz": 5.6}}}, "ground_state": {"method": "r²SCAN", "program": "dft", "energy_above_hull_meV_per_atom": 0, "magnetic_order": "none"}, "notes_on_the_results": {"notes": ["By Löwdin's projections, Al1's p orbital along the axis of Vzz holds 0.56 electrons, and the two across it 0.56 each on average; Al2's p orbital along the axis of Vzz holds 0.56 electrons, and the two across it 0.52 each on average. These counts move charge from anions to cations, so they compare only between sites with like neighbours, and to about 0.03 electron. In our tests an imbalance of under 0.2 electron followed the gradient poorly."]}, "run_times": {"this_property": ["r²SCAN single point with electric field gradients (80 atoms, 3×3×3 k-mesh): 13 s on 16 vCPUs (AMD EPYC).", "r²SCAN single point (80 atoms, 3×3×3 k-mesh): 32 s on 16 vCPUs (Intel Xeon).", "Together these used 12 vCPU-minutes."]}}